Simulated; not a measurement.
{"formula": "FeCrO4F", "space_group": "C2/c", "property": "band gap", "method": {"name": "HSE06, without phonons or spin–orbit coupling", "program": "dft", "known_error": "In our tests on 44 magnetic insulators of 3d metals, HSE06 missed the measured gap, mostly an edge of absorption, by 0.7 eV on average, and was usually too wide."}, "notes": ["Whether the gap is direct is judged in the zone of the magnetic cell, which is twice as large as the crystal's primitive cell and folds its bands.", "Excitations within a partly filled d shell can absorb light far below this gap.", "The remaining notes are on the crystal's structure and ground state.", "r²SCAN+U can choose the wrong magnetic order, or give one to a crystal that really has none."], "values": {"band_gap_eV": 3.23, "gap_type": "indirect", "least_direct_gap_eV": 3.3, "sizes_of_the_largest_moments_within_atomic_spheres_μB": {"Fe": 4.04}}, "structure": {"cell": {"a": 7.65, "b": 7.434, "c": 7.507, "beta": 119.99}, "sites": [["Fe", "4a", 0, 0, 0], ["Cr", "4e", 0, 0.3853, 0.25], ["O", "8f", 0.0124, 0.2562, 0.4327], ["O", "8f", 0.2019, 0.4875, 0.8434], ["F", "4e", 0, 0.9299, 0.25]], "relaxed_in": "r²SCAN+U (U = 2.5 eV on Fe and 1 eV on Cr)", "starting_structure": "a calculated one from the Open Quantum Materials Database"}, "ground_state": {"method": "r²SCAN+U", "program": "dft", "energy_above_hull_meV_per_atom": 0, "band_gap_eV": 2.3, "magnetic_order": "antiferromagnetic"}, "notes_on_the_results": {"notes": ["The remaining notes are on the crystal's structure and ground state.", "The crystal's relaxation began in space group P-1 with 14 atoms in the primitive cell, and ended within 0.03 Å of the higher symmetry of space group C2/c."]}, "run_times": {"this_property": ["HSE06 single point with band energies (28 atoms, 3×3×3 k-mesh, bands at 8 k-points, spin-polarised): 70 s on 16 vCPUs (AMD EPYC)."]}}